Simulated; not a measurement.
{"formula": "K3YBi2Te6", "space_group": "C2/m", "property": "band gap", "method": {"name": "HSE06, without phonons or spin–orbit coupling, but for the values that name the coupling", "program": "dft", "known_error": "In our tests on 56 compounds of Tl, Pb or Bi, HSE06 without spin–orbit coupling missed the measured gap by 0.5 eV on average, and was usually too wide."}, "notes": ["The change that spin–orbit coupling makes to the gap is from HSE06 made self-consistent with it.", "In our tests on 16 gaps under 4 eV, HSE06 with the coupling was 0.2 eV narrower than measured on average, and it can be 1 eV narrower in an ionic crystal.", "Coordinates of k are in the reciprocal axes of the conventional cell."], "values": {"band_gap_eV": 2.28, "gap_type": "indirect", "valence_top_at": "zone-boundary point k = (0, 1, 0)", "conduction_bottom_at": "zone-boundary point k = (0, 0, 0.5)", "least_direct_gap_eV": 2.46, "least_direct_gap_at": "zone-boundary point k = (0, 0, 0.5)", "band_gap_with_spin_orbit_eV": 1.49, "least_direct_gap_with_spin_orbit_eV": 1.7}, "structure": {"cell": {"a": 7.833, "b": 13.566, "c": 8.531, "beta": 107.82}, "sites": [["K", "2a", 0, 0, 0], ["K", "4g", 0, 0.3307, 0], ["Y", "2d", 0, 0.5, 0.5], ["Bi", "4h", 0, 0.1663, 0.5], ["Te", "4i", 0.2422, 0, 0.7142], ["Te", "8j", 0.2356, 0.3353, 0.7131]], "relaxed_in": "r²SCAN+rVV10", "starting_structure": "a calculated one from the Alexandria database"}, "ground_state": {"method": "r²SCAN+rVV10", "program": "dft", "energy_above_hull_meV_per_atom": 3, "band_gap_eV": 2.05, "band_gap_with_spin_orbit_eV": 1.3, "magnetic_order": "none"}, "run_times": {"this_property": ["HSE06 single point with band energies, 2 runs (12 atoms): 15 s (12 k-points, bands at 2 k-points) and 31 s (3×3×3 k-mesh, bands at 8 k-points) on 16 vCPUs (Intel Xeon).", "HSE06+SOC single point with band energies (12 atoms, 12 k-points, bands at 2 k-points): 46 s on 32 vCPUs (AMD EPYC).", "Together these used 37 vCPU-minutes."]}}